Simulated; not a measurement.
{"property": "core-level binding energies and their shifts (XPS)", "surface": "hydroxylated monoclinic HfO₂(-111), with 2.3 terminal OH and 2.3 bridging OH per nm²", "species": "SiMe3(NHSiMe3) (hexamethyldisilazane), adsorbed whole. Its N is bonded to 1 Hf of the surface. It donates 1 hydrogen bond.", "structure_from": "r²SCAN+rVV10 in our DFT code relaxed it, after a search with a learned potential. It's the lowest structure found in which the adsorbate stays whole, and its reactions, which may lead lower, weren't searched for. In that functional it lies at -1.34 eV from the clean slab and the free adsorbate.", "series": ["Core levels after adsorption of trimethylsilyl compounds, Me3SiX, on hydroxylated monoclinic HfO₂(-111), with 2.3 terminal OH and 2.3 bridging OH per nm², changing the group X", "Core levels after adsorption of SiMe3(NHSiMe3) on hydroxylated crystalline oxides, changing the oxide", "Core levels after adsorption of SiMe3(NHSiMe3) on hydroxylated HfO₂, changing its form and face", "Core levels after adsorption of SiMe3(NHSiMe3) on the metals, nitrides and oxides that meet in selective deposition, changing the surface", "Core levels after adsorption of SiMe3(NHSiMe3) on monoclinic HfO₂(-111), changing how the surface is ended"], "slab": "The slab was cut from the bulk crystal, with 3 trilayers, of which the lowest is held. Water was split on it, at places that were sought with the learned potential PET-MAD and ranked in r²SCAN+rVV10. Its back has the same ending, which is held too. Here its cell has 31 H, 78 O, 36 Hf, 2 Si, 6 C and N in all, on 1.31 nm², which makes 0.76 of the added species per nm². A terminal OH can lean over to bridge two Hf at almost no change of energy, so an adsorbate can move it. On the like face of ZrO₂ every OH is bridging.", "definition": "A binding energy is the energy that takes one electron out of that atom's core shell, with the other electrons relaxed and the nuclei held, as in the main line of an X-ray photoelectron spectrum (XPS). It counts from the clean face's vacuum level, with the substrate's own lines held where they are on the clean face, as spectra are aligned in practice. A measured spectrum counts from the sample's Fermi level, and so lies several eV lower, so it's the distances between the lines here, the substrate's included, that compare with one. A shift is this line less the other, so that a positive one is a higher binding energy. Its initial-state part is the change in the depth of the shell's Kohn–Sham level without a hole, and its final-state part is the rest, which is negative where the hole is better screened. Satellites, multiplets and vibrations are left out.", "method": "Plane-wave PAW DFT in VASP 6.6.1, in r²SCAN, HSE06 and PBEsol, all on that one structure, with a cutoff of 450 eV, real-space projectors, Gaussian smearing of 0.05 eV, the Γ point, and the Coulomb kernel cut off across the vacuum. The PAW files are H, O, Hf_sv_GW, Si_GW, C and N_GW. Each energy is the difference of two self-consistent total energies, with and without the hole (ΔSCF). The hole is spherical and has no spin, and the rest of the core is frozen. The runs have no spin. The electron leaves the slab. Our own classical correction turns the thin slab, with a hole in every cell, into a thick solid with one hole. It treats the hole as a charge in a layered dielectric (after Komsa and Pasquarello, Phys. Rev. Lett. 110, 095505, 2013), whose permittivity is the slab's own answer to a field in r²SCAN. With a hole the bands' fillings are held, with few or no empty bands, so VASP's warnings of too few bands and of their order are expected. The energy is minimised until a step gains under 3 meV, or for at most 16 steps (twice, if those still gain over 30), in PBEsol from the ground state's orbitals, and then in each other functional from the last one's. That aims at the state which grows out of the ground state, though where the hole pulls an empty level down, electrons can drift into it. Charges are Bader's, from critic2, and count the hole's own. They're only a rough guide to a shift, since a hole makes its atom's basin swell, and the border between two atoms of one element moves easily. So a species' gain of Bader electrons overstates what the hole draws from the slab, most of all where its atom is bonded to the surface. A bond here is a distance within about 0.4 Å of the sum of two covalent radii.", "scale": "The calculation gives only differences, so each functional is made to match one measured line of each element, which no shift depends on: Si 2p3/2 at 107.1 eV in SiH4 gas (our estimate from the 107.3 eV that Ozaki et al., 2016 give for Si 2p, which we take for the doublet's centre); N 1s at 405.52 eV in NH3 gas (as given by Jana and Herbert, 2023); C 1s at 290.84 eV in CH4 gas (as given by Wang and Chong, 2025); Hf 4f7/2 at 14.2 eV from the Fermi level in hafnium (as given by the X-Ray Data Booklet), with HSE06 made to match r²SCAN on HfCl4 gas instead; O 1s at 539.9 eV in H2O gas (as given by Ozaki et al., 2016). ", "known_errors": "Our lab check was on OH, water and small molecules on oxides, half of them on TiO₂. r²SCAN missed 14 measured shifts between two lines of one element in one sample by 0.30 eV on average, or 11% of their mean size (HSE06 by 0.31 eV and PBEsol by 0.29 eV), and by 1.1 at most, and had the right sign in 14 of the 14 of 0.2 eV or more. It missed 4 distances between lines of unlike elements by 0.34 eV on average, or 0.16% (HSE06 by 0.26 eV and PBEsol by 0.53 eV), and by 0.5 at most. That met our own marks. It had no case like this one, with such a species on this sort of substrate, so these values' errors may be larger. A transition metal's own line in a compound is less sure: r²SCAN missed 6 measured shifts of Ti, Cr, Fe and Co between gases by 0.45 eV on average, or 18% (HSE06 by 0.30 eV). The scale of Hf is set in a metallic crystal, and carries over to other materials less well. On such scales r²SCAN's binding energies of gases were off from measurements by -0.1 to +0.1 eV for Sn, -1.2 to -0.3 eV for Ti, -1.1 to -0.3 eV for Cr, +0.3 to +0.4 eV for Fe and +0.2 to +0.9 eV for Co (at most 0.3%), and no other element was tested. A distance between such a line and another element's has that error too, and shifts between like compounds should be surer. On the molecules by which we chose the PAW files, r²SCAN's shifts differed on average from those of all-electron PySCF, whose whole core relaxes, by 0.18 eV for Si (7%; 6 molecules; 0.11 eV in the final-state part alone), 0.04 eV for N (1%; 8 molecules; 0.02 eV in the final-state part alone), 0.05 eV for C (1%; 10 molecules; 0.03 eV in the final-state part alone), 0.04 eV for Hf (2%; 3 molecules; 0.25 eV in the final-state part alone) and 0.03 eV for O (2%; 8 molecules; 0.05 eV in the final-state part alone). In tests on a few insulators and semiconductors, a line moved by 0.03 eV on average and 0.16 at most with the holes twice as far apart, at the same coverage (21 holes, in PBEsol); by 0.03 eV on average and 0.10 at most with a thicker slab (9 holes, in PBEsol); by 0.01 eV on average and 0.08 at most with a finer k-mesh (15 holes, in PBEsol); by 0.03 eV on average and 0.13 at most with a cutoff of 600 eV and exact projectors (9 holes, in r²SCAN). Between our thin slabs of one compound, the distance of the substrate's own lines from each other varies by up to about 0.4 eV (0.7 in SrTiO₃). No shift of a surface species from a free molecule was checked against measurements, and such a one also has the error of the face's vacuum level. The lines are for this coverage, and include the field of the species in the other cells. In three PBEsol tests outside metals, a quarter of the coverage moved a line by 0.14 to 0.37 eV, or 14 to 27% of the species' change to the vacuum level. A line also depends on its structure: bonds 0.02 Å shorter moved one molecule's Hf 4f by 0.22 eV.", "substrate": {"about": "Its own lines are of a hole on one atom near the clean slab's middle, which is only 5 Å under its outermost atoms, moved by their initial-state shifts to the mean of that element's atoms there.", "binding_energy_eV": {"Hf 4f7/2": {"r²SCAN": 21.33, "HSE06": 21.31, "PBEsol": 20.97}, "O 1s": {"r²SCAN": 535.2, "HSE06": 535.2, "PBEsol": 535.35}}, "standard_deviation_of_those_atoms'_levels_in_r²SCAN_eV": {"Hf": 0.05, "O": 0.21}, "electronic_permittivity_in_the_slab's_middle_in_r²SCAN": 4.5, "change_of_the_vacuum_level_from_the_clean_face's_in_r²SCAN_eV": -0.63}, "lines": [{"line": "Si 2p3/2", "atom": "Si1", "which_is": "Si in SiMe3(NHSiMe3), bonded to N and 3 C", "atoms_like_it_with_itself": 2, "bond_lengths_ang": {"N": [1.81], "C": [1.87, 1.87, 1.88]}, "height_over_the_clean_face's_outermost_heavy_atom_ang": 1.8, "binding_energy_eV": {"r²SCAN": 105.85, "HSE06": 105.88, "PBEsol": 105.79}, "shifts": [{"from": "free SiMe3(NHSiMe3)'s Si bonded to N and 3 C", "eV": {"r²SCAN": -0.05, "HSE06": -0.03, "PBEsol": -0.09}, "initial-state_part_in_r²SCAN_eV": 1.03, "final-state_part_in_r²SCAN_eV": -1.08}], "in_r²SCAN": {"bader_charge_without_and_with_the_hole_e": [2.84, 2.06], "species'_gain_of_bader_electrons_with_the_hole": 0.12, "range_of_the_like_atoms'_initial-state_shifts_from_this_one_eV": [0.0, 0.11], "correction_for_the_hole's_images_already_included_eV": 2.86}}, {"line": "N 1s", "atom": "N2", "which_is": "N in SiMe3(NHSiMe3), bonded to H and 2 Si, and to Hf of the surface", "atoms_like_it_with_itself": 1, "bond_lengths_ang": {"H": [1.04], "Si": [1.81, 1.81], "surface Hf": [2.46]}, "hydrogen_bonds": ["donated to O, 2.00 Å from the H"], "height_over_the_clean_face's_outermost_heavy_atom_ang": 0.9, "binding_energy_eV": {"r²SCAN": 403.21, "HSE06": 403.26, "PBEsol": 403.25}, "shifts": [{"from": "free SiMe3(NHSiMe3)'s N bonded to H and 2 Si", "eV": {"r²SCAN": 0.1, "HSE06": 0.15, "PBEsol": 0.06}, "initial-state_part_in_r²SCAN_eV": 1.51, "final-state_part_in_r²SCAN_eV": -1.41}], "in_r²SCAN": {"bader_charge_without_and_with_the_hole_e": [-1.97, -1.58], "species'_gain_of_bader_electrons_with_the_hole": 0.18, "correction_for_the_hole's_images_already_included_eV": 2.77}}, {"line": "C 1s", "atom": "C3", "which_is": "C in SiMe3(NHSiMe3), bonded to 3 H and Si", "atoms_like_it_with_itself": 6, "bond_lengths_ang": {"H": [1.09, 1.09, 1.09], "Si": [1.88]}, "height_over_the_clean_face's_outermost_heavy_atom_ang": 3.2, "binding_energy_eV": {"r²SCAN": 289.29, "HSE06": 289.33, "PBEsol": 289.31}, "shifts": [{"from": "free SiMe3(NHSiMe3)'s C bonded to 3 H and Si", "eV": {"r²SCAN": -0.3, "HSE06": -0.28, "PBEsol": -0.33}, "initial-state_part_in_r²SCAN_eV": 0.62, "final-state_part_in_r²SCAN_eV": -0.92}], "in_r²SCAN": {"bader_charge_without_and_with_the_hole_e": [-0.7, -1.38], "species'_gain_of_bader_electrons_with_the_hole": 0.11, "range_of_the_like_atoms'_initial-state_shifts_from_this_one_eV": [-0.01, 0.31], "correction_for_the_hole's_images_already_included_eV": 3.02}}, {"line": "Hf 4f7/2", "atom": "Hf4", "which_is": "surface Hf bonded to 6 O, and to N of the species", "atoms_like_it_with_itself": 1, "bond_lengths_ang": {"O": [2.06, 2.09, 2.15, 2.16, 2.18, 2.2], "species N": [2.46]}, "height_over_the_clean_face's_outermost_heavy_atom_ang": -1.5, "binding_energy_eV": {"r²SCAN": 21.46, "HSE06": 21.46, "PBEsol": 21.09}, "shifts": [{"from": "the substrate's own line", "eV": {"r²SCAN": 0.14, "HSE06": 0.15, "PBEsol": 0.12}, "initial-state_part_in_r²SCAN_eV": 0.12, "final-state_part_in_r²SCAN_eV": 0.02}], "in_r²SCAN": {"bader_charge_without_and_with_the_hole_e": [2.67, 2.79], "correction_for_the_hole's_images_already_included_eV": 2.47}}], "agreement_of_the_functionals": {"shifts_whose_sign_they_agree_on": 2, "shifts_whose_sign_they_disagree_on": 0, "other_shifts_within_0.1_eV_of_zero_in_one_or_more": 2, "their_mean_span": "0.06 eV, or 40% of the shifts' mean size"}, "clean_face's_top_atoms'_binding_energies_in_r²SCAN_eV": ["Hf bonded to 7 O, 1.9 Å deep: 21.28", "Hf bonded to 7 O, 2.2 Å deep: 21.59", "Hf bonded to 6 O, 1.9 Å deep: 21.52"], "structure": {"about": "In Å, with z along the outward normal. The atoms with lines are numbered, and the rest of the species and the slab's nearest atoms follow.", "cell_ang": [[11.87, 0.0, 0.0], [-4.945, 11.033, 0.0], [0.0, 0.0, 25.0]], "atoms": ["Si1 0.00 0.00 0.00", "N2 -0.53 1.44 -0.96", "C3 -1.23 -0.20 1.41", "Hf4 -0.02 1.54 -3.36", "H -2.18 -0.51 0.98", "H -0.89 -1.00 2.07", "H -1.41 0.68 2.02", "C -0.11 -1.67 -0.84", "H -1.13 -1.84 -1.19", "H 0.11 -2.43 -0.09", "H 0.65 -1.76 -1.62", "C 1.77 0.23 0.56", "H 2.18 1.19 0.26", "H 2.39 -0.54 0.11", "H 1.87 0.15 1.65", "C -2.40 3.28 0.34", "Si -0.60 2.97 0.00", "C 0.35 2.87 1.62", "C 0.20 4.49 -0.78", "H -2.99 3.31 -0.59", "H -2.55 4.23 0.85", "H -2.82 2.49 0.97", "H 0.20 1.99 2.24", "H 1.42 2.99 1.45", "H 0.02 3.74 2.20", "H -0.55 5.09 -1.31", "H 1.06 4.22 -1.39", "H 0.60 5.13 0.01", "H -1.53 1.20 -1.15", "O -3.02 -0.01 -1.74", "O 1.24 3.13 -3.72", "O 0.99 0.64 -4.95", "O -0.94 -0.41 -3.30", "H -1.83 6.81 -1.30", "O 1.77 0.72 -2.48", "O -1.80 1.60 -4.63", "O 1.50 -1.85 -3.64", "O -1.13 3.41 -3.03", "O 3.01 3.07 -1.80", "H 2.28 1.45 -2.05", "O -3.94 4.45 -2.46", "H -3.42 5.20 -2.07", "H -3.84 0.28 -1.32", "Hf -0.53 -2.42 -3.74", "Hf 0.13 4.95 -3.73", "O -0.29 7.00 -3.16", "O 2.15 5.50 -3.58", "O -2.64 6.81 -1.82", "O -1.77 -3.99 -2.98", "H 3.85 3.04 -1.34", "H -4.06 -2.30 -1.97", "Hf -2.98 0.02 -3.79", "Hf 3.23 3.65 -3.76"]}, "run_times": ["the ground state of a slab in VASP, in PBEsol and then r²SCAN and then HSE06, with its answer to a field (154 atoms): 11,212 s on 16 vCPUs (AMD EPYC).", "a core hole of a slab in VASP, in PBEsol and then r²SCAN and then HSE06, 4 runs (154 atoms): 1,788 to 2,989 s each on 16 vCPUs (AMD EPYC, Intel Xeon)."]}